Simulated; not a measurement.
{"formula": "C20H20CoN2O8", "space_group": "P-1", "property": "altermagnetism and spin splitting", "method": {"name": "r²SCAN+rVV10", "program": "dft", "known_error": "Its classing of a given order agreed with a second analysis for all 137 antiferromagnets in our tests, so it is as sure as the calculated order and structure."}, "notes": ["The remaining notes are on the crystal's structure and ground state.", "Without a U, the gap in r²SCAN+rVV10 of a compound with moments on an open d shell can be several times too narrow.", "r²SCAN+rVV10 can choose the wrong magnetic order, or give one to a crystal that really has none."], "structure": {"cell": {"a": 5.604, "b": 7.963, "c": 10.545, "alpha": 105.79, "beta": 96.35, "gamma": 98.38}, "sites": [["N", "2i", 0.0036, 0.1942, 0.1842], ["H", "2i", 0.1299, 0.7733, 0.3893], ["H", "2i", 0.1309, 0.9891, 0.6071], ["H", "2i", 0.2375, 0.5589, 0.2482], ["H", "2i", 0.2563, 0.2398, 0.945], ["H", "2i", 0.3188, 0.7344, 0.8786], ["H", "2i", 0.3305, 0.5173, 0.6673], ["H", "2i", 0.3267, 0.1441, 0.2674], ["H", "2i", 0.3406, 0.3512, 0.4884], ["H", "2i", 0.3846, 0.5436, 0.1064], ["H", "2i", 0.4511, 0.111, 0.9289], ["Co", "1a", 0, 0, 0], ["C", "2i", 0.0019, 0.4372, 0.4343], ["C", "2i", 0.1274, 0.7184, 0.1249], ["C", "2i", 0.1752, 0.7115, 0.795], ["C", "2i", 0.1818, 0.5903, 0.6739], ["C", "2i", 0.184, 0.2218, 0.2866], ["C", "2i", 0.1898, 0.3397, 0.4111], ["C", "2i", 0.2935, 0.8706, 0.4371], ["C", "2i", 0.2925, 0.9925, 0.5595], ["C", "2i", 0.3204, 0.6351, 0.1873], ["C", "2i", 0.5035, 0.8773, 0.3773], ["O", "2i", 0.0886, 0.36, 0.8964], ["O", "2i", 0.2055, 0.8607, 0.0975], ["O", "2i", 0.3257, 0.1493, 0.9815], ["O", "2i", 0.4698, 0.2399, 0.7394]], "relaxed_in": "r²SCAN+rVV10", "starting_structure": "a measured one from the Crystallography Open Database"}, "values": {"is_altermagnet": false, "largest_spin_moment_within_a_sphere_μB": 2.61}, "ground_state": {"method": "r²SCAN+rVV10", "program": "dft", "energy_above_hull_meV_per_atom": 193, "magnetic_order": "antiferromagnetic"}, "notes_on_the_results": {"notes": ["In the calculated order, spins are opposed in all of the Co–Co pairs at 5.60 Å and in all at 7.96 Å. The real crystal's pattern can be another.", "It isn't an altermagnet, since a translation takes one spin's atoms to the other's, which makes the two spins' bands the same at every k-point. None of the orders that were searched is one.", "The remaining notes are on the crystal's structure and ground state.", "Its volume ends 6% smaller than in the measured structure from which it began. The calculation leaves out thermal and zero-point expansion."]}}